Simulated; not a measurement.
{"formula": "La2Ru2Zn", "space_group": "C2/c", "property": "relaxed structure and formation energy", "method": {"name": "r²SCAN", "program": "dft", "known_error": "On alloys and other crystals with few anions or none in our tests, it missed measured formation enthalpies by 0.05 eV per atom and volumes by 1.5% on average. Its competing phases and elements may have used any of our builds. Put on one zero, their energies agreed within 0.13 meV per atom in nine of ten, but about one magnetic run in fifty ended in another state."}, "notes": ["The hull is built from a list of measured and predicted phases of these elements, in the same method. Most of those were relaxed by a learned potential and then loosely by DFT, which in a few left the potential's cell as it was.", "In our tests the cohesive energies of 22 transition metals missed by 0.4 eV per atom on average, and a compound carries its elements' errors in proportion.", "The states at the Fermi level are averaged over about 0.1 eV.", "The formation energy is relative to double hcp La, hcp Ru and hcp Zn."], "values": {"formation_energy_eV_per_atom": -0.283, "energy_above_hull_meV_per_atom": 48, "cohesive_energy_eV_per_atom": 4.67, "band_gap_eV": 0.0, "states_at_fermi_level_per_eV_per_atom": 0.37, "unenhanced_sommerfeld_coefficient_mJ_per_K2_per_mol_of_atoms": 0.87, "density_g_per_cm3": 8.34, "volume_Å3_per_atom": 21.72, "magnetic_order": "none", "dimensions_of_bonding": 3, "is_polar": false, "nearest_neighbours_Å": {"La–Ru": 2.51, "Ru–Zn": 2.61}, "neighbours": {"La": "6 Ru (1 at 2.51 and 5 at 3.00 to 3.49 Å), 4 Zn (1 at 3.21, 2 at 3.47 and 1 at 3.55 Å) and 4 La (1 at 3.50, 2 at 3.57 and 1 at 3.72 Å)", "Ru": "6 La (1 at 2.51 and 5 at 3.00 to 3.49 Å), 2 Zn at 2.61 and 2.67 Å and 1 Ru at 2.78 Å [1 more Ru at 3.22 Å]", "Zn": "4 Ru (2 at 2.61 and 2 at 2.67 Å) and 2 La at 3.21 Å"}, "lowest_mixture_of_other_formulas": [{"formula": "La5Ru3Zn2", "space_group": "I2_13", "share_of_atoms": 0.75, "formation_energy_eV_per_atom": -0.392, "structure_is_by_analogy": true}, {"formula": "Ru", "share_of_atoms": 0.15}, {"formula": "LaRuZn2", "space_group": "Pnma", "share_of_atoms": 0.1, "formation_energy_eV_per_atom": -0.367, "structure_is_by_analogy": true}], "energy_above_that_mixture_meV_per_atom": 48}, "structure": {"cell": {"a": 10.524, "b": 5.259, "c": 8.18, "beta": 106.38}, "sites": [["La", "8f", 0.1494, 0.1153, 0.1332], ["Ru", "8f", 0.1338, 0.3358, 0.53], ["Zn", "4e", 0, 0.5838, 0.25]], "relaxed_in": "r²SCAN", "before_relaxation": {"source": "a calculated one from the Alexandria database", "space_group": "C2/c", "cell": {"a": 10.259, "b": 5.497, "c": 8.181, "beta": 107.34}, "sites": [["La", "8f", 0.1464, 0.1461, 0.1408], ["Ru", "8f", 0.137, 0.3442, 0.5259], ["Zn", "4e", 0, 0.6137, 0.25]]}}, "notes_on_the_results": {"notes": ["DFT reaches this structure both by itself and after a learned potential has taken the relaxation's first steps. No distortion of lower symmetry was looked for, except any that an order of spins or orbitals brings, so the crystal may be unstable against one.", "Another structure of this formula, one from OQMD in space group Immm, lies 13 meV per atom above the crystal.", "No lower state came from starting with parallel spins."]}, "run_times": {"relaxation_and_ground_state": ["The learned potential PET-MAD, first guess at the structure, which DFT may not use (10 atoms): 12 s on 4 vCPUs (Intel Xeon).", "r²SCAN single point, 3 runs (10 atoms): from 16 s (180 k-points, light settings) to 37 s (48 k-points, spin-polarised) on 4 vCPUs (Intel Xeon), summing to 77 s.", "r²SCAN single point, 3 runs (10 atoms): from 10 s (180 k-points, spin-polarised, light settings) to 17 s (400 k-points) on 16 vCPUs, summing to 43 s.", "r²SCAN relaxation, 3 runs (10 atoms): from 10 s (72 k-points, 8 steps) to 30 s (192 k-points, 10 steps) on 16 vCPUs (AMD EPYC), summing to 54 s.", "r²SCAN single point with band energies (10 atoms, 200 k-points, bands at 349 k-points): 31 s on 16 vCPUs (AMD EPYC).", "Together these used 40 vCPU-minutes."]}}